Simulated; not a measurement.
{"formula": "LaHgO2Cl", "space_group": "P2_1/m", "property": "Bader charges", "method": {"name": "r²SCAN, with Bader's analysis of the density", "program": "our DFT code", "known_error": "In our tests on over 100 crystals, our DFT code's and VASP's mean charges of an element differed by 0.01 e in the median, and by about 0.3 e at most, in perchlorates, where our DFT code's match a calculation with all the electrons."}, "notes": ["A Bader charge is not an oxidation state: in a salt it's usually smaller, and in an alloy it also counts how the atoms share the space.", "Our own script averages the atoms' charges, and gives any maximum of the density on a bond between two like atoms of a non-metal or metalloid to those atoms.", "The values leave out spin–orbit coupling.", "The remaining notes are on the crystal's structure and ground state.", "The gap in r²SCAN is typically 20 to 30% too narrow, by our tests."], "structure": {"cell": {"a": 6.777, "b": 3.799, "c": 7.68, "beta": 98.35}, "sites": [["La", "2e", 0.1276, 0.25, 0.2179], ["Hg", "2e", 0.3748, 0.25, 0.8413], ["O", "2e", 0.0874, 0.25, 0.8841], ["O", "2e", 0.6677, 0.25, 0.8347], ["Cl", "2e", 0.7818, 0.25, 0.4572]], "relaxed_in": "r²SCAN", "starting_structure": "a calculated one from the Alexandria database"}, "values": {"mean_charges_e": {"La": 2.19, "Hg": 0.92, "O": -1.18, "Cl": -0.75}, "mean_basin_volumes_Å3": {"La": 19.3, "Hg": 21.7, "O": 13.8, "Cl": 29.1}}, "ground_state": {"method": "r²SCAN", "program": "our DFT code", "energy_above_hull_meV_per_atom": 23, "magnetic_order": "none"}, "run_times": {"this_property": ["Our DFT code, r²SCAN single point with Bader charges (10 atoms, 200 k-points): 33 s on 4 vCPUs (Intel Xeon)."]}}